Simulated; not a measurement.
{"property": "capture of carriers at a defect's level", "host": "α-Al₂O₃", "formula": "Al2O3", "space_group": "R-3c", "defect": "Hf on a site of Al next to La on a site of Al", "symbol": "Hf_Al–La_Al", "level": "(-1/-2)", "method": "Every value is calculated by DFT, and not measured, in our plane-wave PAW DFT code. Each is under its method's name: the screened hybrid HSE06; DD-r²SCAN, which is r²SCAN with a share of 1/ε∞ = 0.322 of unscreened exact exchange; the middle-range hybrid HISS; or plain r²SCAN, whose gap is too narrow. The cell has 190 sites, on r²SCAN's lattice, with one mean-value k-point and smooth cutoffs centred on 510 eV (HSE06 and HISS) and 540 eV (DD-r²SCAN and r²SCAN). Each charge's start came from a search of many sites, shapes and spins in r²SCAN and HSE06, on an earlier build. HSE06 relaxed those starts. To find two states that a downhill path joins, one charge's structure is then given the other charge and relaxed. Each method relaxed both states at those spins, and followed each along the line through the minima, with closed shells kept unpolarised. Lower electronic states were searched for at both minima's structures, and not at the other points. The points take a looser SCF tolerance than the default, which moved a test's energy by under 0.2 meV. Where the carrier leaves its orbital on the defect, the difference of the two curves is extended as a straight line. Levels have Kumagai and Oba's correction (Phys. Rev. B 89, 195205), and count from that method's own band edges. The ions beyond the cell are added, as a second vibration that a point charge displaces, to the relaxation energies, Huang–Rhys factors, light, barriers and cross-sections. Cross-sections follow Alkauskas, Yan and Van de Walle (Phys. Rev. B 90, 075202), on each method's anharmonic curves. All take HSE06's electron–phonon coupling with the bands within 26 meV of the edge, uncorrected for the cell's charge, and a point charge's Sommerfeld factor at HSE06's harmonic mean mass. That analysis is by our own code. There is no spin–orbit coupling, dispersion term, vibrational entropy or narrowing of the gap by vibrations.", "lab_check": {"result": "This kind missed most of the marks that were set before it was compared with measurements. Only its levels passed. The figures are HSE06's, mostly for Si, Ge and GaN, and no gate oxide or silicon nitride was checked.", "levels": "Passed in HSE06 and DD-r²SCAN, and missed in the other two. 55 of 57 were found, and missed by 0.13 eV on average (10% of the gap), and by up to 0.67. DD-r²SCAN's missed by 0.13, HISS's by 0.18 and r²SCAN's by 0.28. Differences within a host missed by 0.14 eV, which is 90% of their mean size, though those over 0.2 eV had the right sign in 93% of pairs. The only three in oxides (Ga₂O₃ and ZnO) were all about 0.4 eV too shallow (34 to 71% of their depth). HSE06's gaps of GaN and AlN are 8% too narrow, and the other hybrids' 5 to 16% too wide. Oxides' gaps may be further off.", "relaxation_energies": "Missed. 20 were too large by 0.17 eV on average (53% of the measured mean), as an offset and not a factor, and the other hybrids' were larger still. In GaN about 0.07 eV of that comes from how the measured ones are defined. Changes within a host were good to 28%, and those over 0.1 eV had the right sign in 96% of pairs. Ten phonon energies were 37% too low, largely as they leave out the ions beyond the cell.", "light": "Missed. All 16 energies were too low, by 0.45 eV on average (17%; DD-r²SCAN's missed by 12% and HISS's by 11%) and by up to 1.3 in ZnO, though changes over 0.2 eV within a host all had the right sign. Ten widths in GaN were within 11% on average, but their order was unreliable.", "cross_sections": "Missed badly. 30 of 44 got a value. The 16 that release under three times their relaxation energy were off by a median factor of 10, and by up to 10⁵. The other 14 were off by a median factor of about 6,000, and by up to 10¹⁰ or more, nearly all too low, as were all 7 at attractive centres.", "barriers": "Missed. The cross-sections' own had a value for only 11, which missed by 0.02 eV on average, or as much as their size. Of the 16 classical barriers on the curves, 8 were under 0.1 eV, and the rest were 0.12 to 2.3 eV. So a high barrier or a small cross-section here doesn't show that the real capture is slow."}, "known_error": "A random sample, of 69 levels of 25 defects, was repeated in HSE06 in a cell about twice as large, at one k-point. In gaps over 2 eV the levels moved by 0.3% of the gap on average, the relaxation energies by 1.5% of their mean and the barriers by 5% of theirs. In narrower gaps those were 1.3%, 7% and 27%, the last mostly in a few cases. Cross-sections typically moved under twofold, but at worst by over 10⁵ (in Ge). By the later, fuller set of those repeats, about one in nine distances between the minima, and one in seven Huang–Rhys factors, moved by 10% or more. Searching 26 crossings in all coordinates changed their barriers by about 20% of their mean, and lowered 5 by over 0.1 eV. In a small cell, VASP's HSE06 repeated 172 sums of the two relaxation energies to 0.3% of their mean in the wider gaps, and to 0.5% in the narrower. In one more it ended in another electronic state, and was 55% higher. A barrier that rests on an extended curve is rough. Searching 61 defects again, with three times the random moves, found a lower state at 7 of their 183 stable charges (4%).", "definitions": "Q is the mass-weighted distance along the straight line from the higher charge's minimum (x = 0) to the lower's (x = 1). A charge's relaxation energy is its energy at the other's structure above its own minimum. Its phonon energy is from the cell's curvature along Q about that minimum, and its Huang–Rhys factor counts the phonons in its relaxation. A barrier on the curves is the least classical energy at which the two states meet, with the carrier at its band's edge. Tunnelling or a crossing off the line can make a real activation energy far lower, and a repulsive centre's field adds to it. Marcus's is (released − λ)²/4λ, for the mean relaxation energy λ, where the two are within twofold. A capture is inverted if it releases more than the final charge's relaxation energy. Light's energies are vertical ones, between the level and that band's edge. They're given where they lie in the gap and both charges keep the carrier on the defect, and don't show that it glows. A width is at half height, for a Gaussian. It takes one vibration along the line for all those in the cell, and so is narrower than they would give wherever soft and stiff ones both take part. A cross-section is for direct capture by many phonons alone, into one final structure, and is the coefficient over √(3kT/m), with the density-of-states mass. It leaves out capture through excited or hydrogen-like states, other vibrations, Auger capture and light, so a real one can be far larger. The carrier is taken to be in its band, though many oxides trap holes by themselves. A host's atom between the sites, with an empty site beside it, has sometimes just swung aside by about 1 Å, with its bonds whole. A small v is a vacancy.", "notes_with_values_in_HSE06_unless_they_name_another_method": ["Some of these results are doubtful; see the notes after them."], "band_gap_eV": {"HSE06": 8.11, "DD-r²SCAN": 10.15, "HISS": 9.45, "r²SCAN": 7.15}, "level_above_valence_band_eV": {"HSE06": 7.48, "DD-r²SCAN": 8.69, "HISS": 8.26, "r²SCAN": 6.76}, "distance_between_the_minima_u½Å": {"HSE06": 6.29, "DD-r²SCAN": 6.19, "HISS": 6.27, "r²SCAN": 6.39}, "longest_move_of_an_atom_Å": {"HSE06": 0.98, "DD-r²SCAN": 0.98, "HISS": 0.99, "r²SCAN": 0.98}, "part_of_each_relaxation_energy_from_ions_beyond_the_cell_eV": 0.39, "states": [{"charge": -1, "net_spin_μB": 2, "structure_in_HSE06": "One Hf lies on a 6-fold site of Al, with 6 O at 2.04 to 2.20 Å. One La lies 0.51 Å from a 6-fold site of Al, with 8 O at 2.16 to 2.91 Å. Those two atoms are 2.93 Å apart.", "relaxation_energy_eV": {"HSE06": 2.1, "DD-r²SCAN": 2.13, "HISS": 2.17, "r²SCAN": 2.06}, "phonon_energy_meV": {"HSE06": 40, "DD-r²SCAN": 40, "HISS": 41, "r²SCAN": 41}, "Huang_Rhys_factor": {"HSE06": 46.0, "DD-r²SCAN": 47.0, "HISS": 47.0, "r²SCAN": 44.0}}, {"charge": -2, "net_spin_μB": 1, "structure_in_HSE06": "One Hf lies on a 6-fold site of Al, with 6 O at 2.01 to 2.28 Å. One La lies 0.39 Å from a 6-fold site of Al, with 7 O at 2.18 to 2.99 Å. Those two atoms are 2.95 Å apart. Of the host's other atoms, these have drawn apart: O–Al from 1.97 to 2.86 Å, O–Al from 1.97 to 2.78 Å and Al–O from 1.97 to 2.87 Å.", "relaxation_is_a_rough_one_from_an_extended_curve_in": "HSE06 and r²SCAN", "relaxation_energy_eV": {"HSE06": 1.86, "DD-r²SCAN": 1.97, "HISS": 2.02, "r²SCAN": 1.57}, "phonon_energy_meV": {"HSE06": 43, "DD-r²SCAN": 45, "HISS": 45, "r²SCAN": 43}, "Huang_Rhys_factor": {"HSE06": 37.0, "DD-r²SCAN": 39.0, "HISS": 40.0, "r²SCAN": 31.0}}], "electron_capture": {"reaction": "Hf_Al–La_Al(-1) + e⁻ → Hf_Al–La_Al(-2)", "centre": "repulsive", "energy_released_eV": {"HSE06": 0.64, "DD-r²SCAN": 1.46, "HISS": 1.19, "r²SCAN": 0.39}, "Marcus's_barrier_eV": {"HSE06": 0.23, "DD-r²SCAN": 0.04, "HISS": 0.1, "r²SCAN": 0.28}, "absorbed_light_that_frees_the_carrier_eV": {"HSE06": 2.74, "DD-r²SCAN": 3.59, "HISS": 3.36, "r²SCAN": 2.45}, "direct_multiphonon_cross_section_at_300_K_cm²": {"HSE06": "under 1e-24", "DD-r²SCAN": 1.6e-16, "HISS": 1.9e-20, "r²SCAN": "under 1e-24"}, "in_HSE06": {"coupling_eV_per_u½Å": 0.078, "coupling_taken_at": "Hf_Al–La_Al(-2)", "Sommerfeld_factor_at_300_K": 0.011}}, "hole_capture": {"reaction": "Hf_Al–La_Al(-2) + h⁺ → Hf_Al–La_Al(-1)", "centre": "attractive", "energy_released_eV": {"HSE06": 7.48, "DD-r²SCAN": 8.69, "HISS": 8.26, "r²SCAN": 6.76}, "barrier_on_the_curves_eV": {"HSE06": "over 2.5", "DD-r²SCAN": "over 2.5", "HISS": "over 2.5", "r²SCAN": "over 2.5"}, "Marcus's_barrier_eV": {"HSE06": "over 2.5", "DD-r²SCAN": "over 2.5", "HISS": "over 2.5", "r²SCAN": "over 2.5"}, "emitted_light_eV": {"HSE06": 5.37, "DD-r²SCAN": 6.56, "HISS": 6.09, "r²SCAN": 4.7}, "its_width_at_0_K_eV": {"HSE06": 0.62, "DD-r²SCAN": 0.62, "HISS": 0.62, "r²SCAN": 0.61}, "doubts_on_the_cross_section": "In HSE06 the capture releases over three times its relaxation energy, where one vibration gives far too little, and other routes usually take over. An attractive centre often captures much faster through its hydrogen-like states.", "direct_multiphonon_cross_section_at_300_K_cm²": {"HSE06": "under 1e-24", "DD-r²SCAN": "under 1e-24", "HISS": "under 1e-24", "r²SCAN": "under 1e-24"}, "in_HSE06": {"coupling_eV_per_u½Å": 0.02, "coupling_taken_at": "Hf_Al–La_Al(-2)", "Sommerfeld_factor_at_300_K": 31.0}}, "agreement_between_methods": {"the_level_lies": {"in the gap's upper half": "HSE06, DD-r²SCAN, HISS and r²SCAN"}, "the_lower_barrier_on_the_curves_is": {"the electron's": "HSE06, DD-r²SCAN, HISS and r²SCAN"}, "the_electron's_capture_is": {"not inverted": "HSE06, DD-r²SCAN, HISS and r²SCAN"}, "the_hole's_capture_is": {"inverted": "HSE06, DD-r²SCAN, HISS and r²SCAN"}, "range_of_λ_among_the_hybrids_as_percent_of_its_mean": 6}, "atoms_in_HSE06": {"orbital_that_takes_the_carrier": "By Löwdin's projections at x = 0.44 and one k-point, which can make like atoms differ, it has 42% on Hf1 (mostly d), 18% on Al2 (mostly p) and 8% on La1 (mostly d), and 4% on the half of the atoms that is furthest from the defect.", "bonds_and_near_distances_that_change_most_Å_from_-1_to_-2": ["Al2–O15 1.972 → 2.870", "O14–Al2 1.988 → 2.864", "O13–Al2 1.971 → 2.784", "O10–La1 2.883 → 3.117", "Al1–O12 2.059 → 2.207", "O11–La1 3.199 → 3.340"], "columns": "atom | place at x = 0, in Å from the defect's middle | move to x = 1, in Å | moments at x = 0 and 1, in μB", "nearest_atoms": ["Hf1 | -0.05 -1.36 0.54 | 0.03 -0.01 -0.10 | 1.01 0.48", "La1 | 0.05 1.36 -0.54 | -0.07 0.01 -0.12 | 0.37 0.25", "O1 | 1.44 -0.28 -0.33 | 0.03 0.15 0.25 | 0.08 0.02", "O2 | -1.97 -1.27 -0.23 | -0.04 -0.03 0.06 | 0.06 0.03", "O3 | 0.90 -3.03 -0.27 | 0.02 -0.06 0.04 | 0.04 0.03", "O4 | -0.86 -0.06 2.08 | 0.08 0.05 -0.10 | 0.05 0.02", "O5 | 1.02 3.28 -0.17 | 0.00 -0.04 0.01 | 0.02 0.01", "O6 | -0.74 -2.72 2.10 | 0.01 0.01 -0.06 | 0.04 0.01", "O7 | -2.10 1.25 -0.16 | -0.03 0.00 0.01 | 0.01 0.01", "O8 | 1.55 -1.34 2.05 | 0.02 -0.02 0.02 | 0.02 0.00", "O9 | -0.81 0.07 -2.46 | -0.19 0.11 -0.13 | 0.02 0.00", "O10 | 1.65 1.48 1.86 | 0.04 0.04 0.09 | 0.01 0.00", "Al1 | 2.53 -0.05 1.08 | 0.01 0.05 0.18 | 0.02 0.00", "O11 | 3.23 1.33 -0.20 | 0.06 0.02 0.02 | 0.00 0.00", "O12 | 3.38 -1.36 -0.26 | -0.01 0.00 -0.01 | 0.00 0.00", "Al2 | 0.02 -1.37 -3.22 | -0.02 0.10 0.97 | 0.01 0.01", "O13 | 0.75 -0.11 -4.55 | 0.03 0.07 -0.07 | 0.00 0.00", "O14 | -1.44 -1.39 -4.57 | -0.09 0.00 -0.10 | 0.00 0.00", "O15 | 0.75 -2.63 -4.54 | 0.04 -0.05 -0.07 | 0.00 0.00"]}, "curves_in_HSE06": {"columns": "x | Q in u½Å | the cell's energy in eV above its own minimum, of Hf_Al–La_Al(-1) | of Hf_Al–La_Al(-2). Brackets mark a point that the curve leaves out, as one charge's electrons are changing their state there or before it, and a dash one that wasn't obtained.", "points": ["-0.45 | -2.81 | 2.628 | (3.957)", "-0.34 | -2.16 | 1.426 | (2.763)", "-0.24 | -1.50 | 0.622 | (1.965)", "-0.16 | -1.01 | 0.256 | (1.598)", "0.00 | 0.00 | 0.000 | (1.326)", "0.11 | 0.70 | 0.077 | (1.365)", "0.22 | 1.40 | 0.232 | 1.366", "0.33 | 2.10 | 0.390 | 1.356", "0.44 | 2.80 | 0.532 | 1.278", "0.56 | 3.50 | 0.663 | 1.024", "0.67 | 4.19 | 0.806 | 0.682", "0.78 | 4.89 | 0.998 | 0.350", "0.89 | 5.59 | 1.283 | 0.099", "1.00 | 6.29 | 1.709 | 0.000", "1.14 | 7.15 | 2.489 | 0.186", "1.24 | 7.80 | 3.324 | 0.627", "1.35 | 8.48 | 4.470 | 1.426", "1.45 | 9.15 | 5.947 | 2.632"]}, "host_crystal": {"primitive_cell_Å": ["-4.7596 0.0000 0.0000", "2.3798 -4.1219 0.0000", "-2.3798 1.3740 4.3321"], "supercell_matrix": [[-2, -3, -1], [0, 2, -1], [3, 0, -1]], "nearest_image_Å": 12.7, "means_over_directions_in_r²SCAN": {"optical_permittivity": 3.1, "static_permittivity": 10.1, "mean_longitudinal_optical_phonon_meV": 108}, "masses_of_one_band_and_valley_in_HSE06": {"electron": {"density_of_states": 0.38, "harmonic_mean": 0.38}, "hole": {"density_of_states": 2.1, "harmonic_mean": 0.9}}}, "notes_on_the_results": {"notes_with_values_in_HSE06_unless_they_name_another_method": ["This Hf_Al–La_Al(-1) lies 0.33 eV above the lowest that was found at that charge, and so is metastable. The level between the two charges' lowest states is at 7.80 eV from the valence band's edge.", "The search for starts, in HSE06 or r²SCAN, met a state well under its own lowest Hf_Al–La_Al(-2), at this charge or another, in which the host had rearranged further or another defect had formed. That state wasn't taken as a start.", "At the other charge's structure Hf_Al–La_Al(-2) has a lower electronic state than the one whose values are given: by 0.11 eV in DD-r²SCAN (net spin 1 μB) and 0.22 eV in HISS (net spin 3 μB).", "In HSE06, DD-r²SCAN, HISS and r²SCAN an atom moves by over 0.6 Å, so one straight vibration describes the change only roughly.", "In HISS the carrier changes its orbital on the defect between the minima. The curves keep to one orbital, so barriers beyond that change are less sure."]}, "run_times": ["HSE06 relaxation and search for lower electronic states in our DFT code, 4 runs (190 atoms): 30 to 55 s each on one H100.", "HSE06 in our DFT code: both charges' relaxations, the points of both curves, and the searches for lower electronic states (190 atoms): 397 s on one H100.", "HSE06 relaxation of the perfect supercell, and band edges in the primitive cell, in our DFT code (190 atoms): 22 s on one H200.", "HSE06 electron–phonon couplings with the band edges in our DFT code (190 atoms): 76 s on one H100.", "DD-r²SCAN in our DFT code: both charges' relaxations, the points of both curves, and the searches for lower electronic states (190 atoms): 501 s on one H100.", "DD-r²SCAN relaxation of the perfect supercell, and band edges in the primitive cell, in our DFT code (190 atoms): 14 s on one H200.", "HISS in our DFT code: both charges' relaxations, the points of both curves, and the searches for lower electronic states (190 atoms): 572 s on one H100.", "HISS relaxation of the perfect supercell, and band edges in the primitive cell, in our DFT code (190 atoms): 28 s on one H200.", "r²SCAN in our DFT code: both charges' relaxations, the points of both curves, and the searches for lower electronic states (190 atoms): 1,303 s on 32 vCPUs (Intel Xeon 6975P-C).", "r²SCAN relaxation of the perfect supercell, and band edges in the primitive cell, in our DFT code (190 atoms): 12 s on 32 vCPUs (AMD EPYC)."]}